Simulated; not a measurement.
{"series": "Core levels after adsorption of the dimethylaminosilanes on bare cubic TaN(100), distorted", "what_changes": "the number of amino groups", "about": "These values are gathered from the members' own records, and the series may have further members that aren't given here. A pair of members is compared in the methods that have both. The methods disagree on it if two put it in opposite orders, each by more than any stated margin, and it's otherwise too close to tell if one is within that margin. Signs are counted likewise. A percentage is null where the mean size is within the margin. Agreement between methods doesn't show that they're right.", "quantities": [{"quantity": "Si 2p3/2 binding energy from the Fermi level, in eV", "methods_and_checks": ["Plane-wave PAW DFT in VASP 6.6.1, as the difference of total energies with and without a core hole, corrected on a surface for the hole's periodic images. Each functional takes the same structure, which r²SCAN+rVV10 in our DFT code relaxed, mostly from a learned potential's proposal. Each element's binding energies are tied to one measured line, so the functionals' agreement on their size shows little, and it's their changes between members that test them. The runs have a frozen core, and on our test molecules r²SCAN's 2p shifts of Al, Si, P and S were on average 6 to 7% larger than all-electron PySCF's, by up to 0.6 eV, and some metals' were off by as large a share or more. A small shift whose initial- and final-state parts nearly cancel can be off by a larger one. A member with unlike atoms of an element gives the sort that its note names. Unless the quantity names an element, that atom can be of another element from one member to the next, as the one that binds comes first. Outside metals each face has its own zero, its vacuum level, so a change of binding energy between faces includes that of their potentials, and spectra wouldn't show it as it stands. Members can differ in their site and coverage, and their own records have the known errors."], "members": [{"member": "SiH4", "note": "2p3/2 of Si in SiH4, bonded to 4 H, and to N of the surface; its own record has a doubt; its sort is unchecked against measurements. Here the slab is probably too thin or too distorted, so Ta's lines may be off by 0.8 eV, which can be most of a shift, and others are less sure.", "r²SCAN": 101.56, "RPBE": 101.45, "PBEsol": 101.38}, {"member": "SiH(NMe2)3", "note": "2p3/2 of Si in SiH(NMe2)3, bonded to H and 3 N, and to N of the surface; its own record has a doubt; its sort is unchecked against measurements. Here the slab is probably too thin or too distorted, so Ta's lines may be off by 0.8 eV, which can be most of a shift, and others are less sure.", "r²SCAN": 101.95, "RPBE": 101.83, "PBEsol": 101.75}], "agreement": {"margin": 0.1, "all methods": {"on_each_member's_sign": {"agree": 2, "disagree": 0}, "on_each_pair's_order": {"agree": 1, "disagree": 0}}, "RPBE against r²SCAN": {"on_each_member's_sign": {"agree": 2, "disagree": 0}, "on_each_pair's_order": {"agree": 1, "disagree": 0}, "mean_difference": -0.115, "mean_absolute_difference_as_percent_of_the_mean_size": 0.1, "mean_absolute_difference_in_changes_between_members_as_percent_of_their_mean_size": 2.6}, "PBEsol against r²SCAN": {"on_each_member's_sign": {"agree": 2, "disagree": 0}, "on_each_pair's_order": {"agree": 1, "disagree": 0}, "mean_difference": -0.19, "mean_absolute_difference_as_percent_of_the_mean_size": 0.2, "mean_absolute_difference_in_changes_between_members_as_percent_of_their_mean_size": 5.1}}}, {"quantity": "shift of the named atom's line from the free molecule's, in eV", "methods_and_checks": ["Plane-wave PAW DFT in VASP 6.6.1, as the difference of total energies with and without a core hole, corrected on a surface for the hole's periodic images. Each functional takes the same structure, which r²SCAN+rVV10 in our DFT code relaxed, mostly from a learned potential's proposal. Each element's binding energies are tied to one measured line, so the functionals' agreement on their size shows little, and it's their changes between members that test them. The runs have a frozen core, and on our test molecules r²SCAN's 2p shifts of Al, Si, P and S were on average 6 to 7% larger than all-electron PySCF's, by up to 0.6 eV, and some metals' were off by as large a share or more. A small shift whose initial- and final-state parts nearly cancel can be off by a larger one. A member with unlike atoms of an element gives the sort that its note names. Unless the quantity names an element, that atom can be of another element from one member to the next, as the one that binds comes first. Outside metals each face has its own zero, its vacuum level, so a change of binding energy between faces includes that of their potentials, and spectra wouldn't show it as it stands. Members can differ in their site and coverage, and their own records have the known errors."], "members": [{"member": "SiH4", "note": "2p3/2 of Si in SiH4, bonded to 4 H, and to N of the surface; counted from free SiH4's Si bonded to 4 H; its own record has a doubt; its sort is unchecked against measurements. Here the slab is probably too thin or too distorted, so Ta's lines may be off by 0.8 eV, which can be most of a shift, and others are less sure.", "r²SCAN": -2.26, "RPBE": -2.47, "PBEsol": -2.23}, {"member": "SiH(NMe2)3", "note": "2p3/2 of Si in SiH(NMe2)3, bonded to H and 3 N, and to N of the surface; counted from free SiH(NMe2)3's Si bonded to H and 3 N; its own record has a doubt; its sort is unchecked against measurements. Here the slab is probably too thin or too distorted, so Ta's lines may be off by 0.8 eV, which can be most of a shift, and others are less sure.", "r²SCAN": -0.93, "RPBE": -1.05, "PBEsol": -0.84}], "agreement": {"margin": 0.1, "all methods": {"on_each_member's_sign": {"agree": 2, "disagree": 0}, "on_each_pair's_order": {"agree": 1, "disagree": 0}}, "RPBE against r²SCAN": {"on_each_member's_sign": {"agree": 2, "disagree": 0}, "on_each_pair's_order": {"agree": 1, "disagree": 0}, "mean_difference": -0.165, "mean_absolute_difference_as_percent_of_the_mean_size": 10.3, "mean_absolute_difference_in_changes_between_members_as_percent_of_their_mean_size": 6.8}, "PBEsol against r²SCAN": {"on_each_member's_sign": {"agree": 2, "disagree": 0}, "on_each_pair's_order": {"agree": 1, "disagree": 0}, "mean_difference": 0.06, "mean_absolute_difference_as_percent_of_the_mean_size": 3.8, "mean_absolute_difference_in_changes_between_members_as_percent_of_their_mean_size": 4.5}}}, {"quantity": "shift from the substrate's own line, of a surface atom that the species has changed, in eV", "methods_and_checks": ["Plane-wave PAW DFT in VASP 6.6.1, as the difference of total energies with and without a core hole, corrected on a surface for the hole's periodic images. Each functional takes the same structure, which r²SCAN+rVV10 in our DFT code relaxed, mostly from a learned potential's proposal. Each element's binding energies are tied to one measured line, so the functionals' agreement on their size shows little, and it's their changes between members that test them. The runs have a frozen core, and on our test molecules r²SCAN's 2p shifts of Al, Si, P and S were on average 6 to 7% larger than all-electron PySCF's, by up to 0.6 eV, and some metals' were off by as large a share or more. A small shift whose initial- and final-state parts nearly cancel can be off by a larger one. A member with unlike atoms of an element gives the sort that its note names. Unless the quantity names an element, that atom can be of another element from one member to the next, as the one that binds comes first. Outside metals each face has its own zero, its vacuum level, so a change of binding energy between faces includes that of their potentials, and spectra wouldn't show it as it stands. Members can differ in their site and coverage, and their own records have the known errors."], "members": [{"member": "SiH4", "note": "1s of surface N bonded to 5 Ta, and to Si of the species; its own record has a doubt; its sort is unchecked against measurements. Here the slab is probably too thin or too distorted, so Ta's lines may be off by 0.8 eV, which can be most of a shift, and others are less sure.", "r²SCAN": -0.48, "RPBE": -0.49, "PBEsol": -0.49}, {"member": "SiH(NMe2)3", "note": "4f7/2 of surface Ta bonded to 5 N, and to N of the species; its own record has a doubt; its sort is unchecked against measurements. Here the slab is probably too thin or too distorted, so Ta's lines may be off by 0.8 eV, which can be most of a shift, and others are less sure.", "r²SCAN": -0.22, "RPBE": -0.26, "PBEsol": -0.28}], "agreement": {"margin": 0.1, "all methods": {"on_each_member's_sign": {"agree": 2, "disagree": 0}, "on_each_pair's_order": {"agree": 1, "disagree": 0}}, "RPBE against r²SCAN": {"on_each_member's_sign": {"agree": 2, "disagree": 0}, "on_each_pair's_order": {"agree": 1, "disagree": 0}, "mean_difference": -0.025, "mean_absolute_difference_as_percent_of_the_mean_size": 7.1, "mean_absolute_difference_in_changes_between_members_as_percent_of_their_mean_size": 11.5}, "PBEsol against r²SCAN": {"on_each_member's_sign": {"agree": 2, "disagree": 0}, "on_each_pair's_order": {"agree": 1, "disagree": 0}, "mean_difference": -0.035, "mean_absolute_difference_as_percent_of_the_mean_size": 10.0, "mean_absolute_difference_in_changes_between_members_as_percent_of_their_mean_size": 19.2}}}]}